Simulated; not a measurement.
{"formula": "La2Au2Sn", "space_group": "P4/mbm", "property": "optical response and colour of a metal", "method": {"name": "r²SCAN", "program": "dft", "known_error": "In our tests on 21 metals, its reflectance near 633 nm missed the measured one by 4 percentage points in the median, but by 19 to 28 in copper, TiN and AuAl₂, and in an earlier test by 38 in VN."}, "notes": ["The spectrum is that of independent particles, without local fields or spin–orbit coupling. The free electrons' damping isn't calculated, but taken as 0.1 eV. The transitions between bands are smeared by 0.1 eV, and their lifetimes, which would smooth peaks and dips, are left out.", "A reflectance is a flat surface's at normal incidence, and the colour is that of its mirror reflection in daylight. They and ε are means over polarisations. The film is free-standing and has that mean ε, and the sunlight is AM1.5G. The sphere is far smaller than the wavelength, and a value for a range is a mean over photon energy.", "r²SCAN puts the filled d bands of Au too high, so any transitions from them begin too low, in a true metal by some tenths of an eV. r²SCAN misplaces the f levels of La, so the transitions from or to them are unreliable.", "The lowest plasmon is taken as the first energy at which ε₁ rises through zero with an ε₂ under 2, or under 5 if that zero is sharp. The strongest peak of energy loss can lie far higher. Over 8 eV ε₁ often grazes zero, so the plasmon can be many eV wide, and another zero could have counted. Its energy hasn't been tested against measurement."], "values": {"unscreened_plasma_energy_of_free_electrons_eV": 3.95, "least_unscreened_plasma_energy_over_polarisations_eV": 3.34, "polarisation_of_plasmon_and_onset": "along c", "lowest_plasmon_eV": 12.06, "interband_onset_eV": null, "reflectance_percent": {"450 nm": 49, "550 nm": 55, "633 nm": 60, "650 nm": 61}, "permittivity_at_633_nm": {"ε1": -5.7, "ε2": 19}, "interband_ε2": {"0.5 eV": 45, "0.75 eV": 35, "1 eV": 33, "1.25 eV": 32, "1.5 eV": 25, "2 eV": 18, "3 eV": 10, "5 eV": 5.9}, "plasmonic_quality_−ε1/ε2_at_633_nm": 0.29, "colour_CIELAB": {"L*": 79, "a*": 0, "b*": 6, "C*": 6}, "sunlight_absorbed_by_an_opaque_piece_percent": 41, "daylight_through_a_10_nm_film_percent": 26, "width_of_hyperbolic_range_eV": 0.0, "absorption_of_a_small_sphere_in_water_um2_per_um3": {"400 to 700 nm": 20, "700 to 1350 nm": 5.1}, "mean_interband_ε2_from_800_to_2500_nm": 33}, "structure": {"cell": {"a": 8.141, "c": 4.031}, "sites": [["La", "4g", 0.1757, 0.6757, 0], ["Au", "4h", 0.3758, 0.8758, 0.5], ["Sn", "2b", 0, 0, 0.5]], "relaxed_in": "r²SCAN", "starting_structure": "a calculated one from the Open Quantum Materials Database"}, "ground_state": {"method": "r²SCAN", "program": "dft", "energy_above_hull_meV_per_atom": 8, "magnetic_order": "none"}, "notes_on_the_results": {"notes": ["The free electrons' plasma energy is 3.95 eV (3.3 across c and 4.9 along c). The plasmon is given for light polarised along c, where the crystal conducts best. That polarisation's ε₁ first rises through zero at 2.57 eV, but with an ε₂ of 8.3 that is too damped to count as a plasmon. The lowest zero that is sharp, or has little loss, is the plasmon at 12.06 eV.", "For light polarised along c, the ε₂ of the transitions between bands is already over 1 at 0.3 eV, the lowest energy that is looked at, so no onset is given. A clear window, in which it stays under 1 just above the plasmon, is looked for only where the plasmon lies under 5 eV.", "At 633 nm, depending on the polarisation, it reflects 61% across c and 58% along c, a contrast of 3 points.", "The absorption of a small sphere of it in water has no strong, clear peak between 0.5 and 5 eV, but rises to 82 μm² per μm³ by 5 eV. The sphere's plasmon needs ε₁ near −3.5 and a small ε₂.", "From 2.57 eV to 4.03 eV, ε₁ is negative for one polarisation and positive for another, and that is the widest of several such stretches. But to count as hyperbolic it has to be larger in size than ε₂ in both, and no such range is 0.05 eV wide. Within that stretch it comes nearest at 3.00 eV, where ε is −2.0 + 11i across c and 1.5 + 8.3i along c."]}, "run_times": {"this_property": ["r²SCAN single point with independent-particle optics (10 atoms, 216 k-points, 200 bands, k·p interpolation between the k-points): 2.6 min on 4 vCPUs (AMD EPYC)."]}}